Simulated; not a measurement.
{"formula": "PbP2O6", "space_group": "P2_1/c", "property": "relaxed structure and formation energy", "method": {"name": "r²SCAN", "program": "dft", "known_error": "On oxides and halides in our tests, it missed measured formation enthalpies by 0.07 eV per atom and volumes by 1% on average. Its competing phases and elements may have used any of our builds. Put on one zero, their energies agreed within 0.13 meV per atom in nine of ten, but about one magnetic run in fifty ended in another state."}, "notes": ["The values with spin–orbit coupling rest on a further run, with no atom moved. All the others leave it out. In our tests on four compounds of Pb, formation energies lay 0.12 eV per atom below measured enthalpies on average without the coupling, and 0.03 below with it.", "The hull is built from a list of measured and predicted phases of these elements, in the same method. Most of those were relaxed by a learned potential and then loosely by DFT, which in a few left the potential's cell as it was.", "Without spin–orbit coupling, which lowers free atoms of Tl, Pb, Bi and Po, the cohesive energy is too high.", "A label such as Pb1 counts that element's sites, in the structure's order.", "The formation energy is relative to fcc Pb, black P (measured enthalpies usually start from red P or else from white P, which lies higher) and O₂ molecules.", "Our list of phases has no other structure of this formula, so none was compared.", "The gap in r²SCAN is typically 20 to 30% too narrow, by our tests.", "With spin–orbit coupling a gap in r²SCAN is usually too narrow, so it needn't be nearer the real one than the gap without."], "caution": "Some of these results are doubtful; see the notes after them.", "values": {"formation_energy_eV_per_atom": -2.188, "energy_above_hull_meV_per_atom": 0, "cohesive_energy_eV_per_atom": 5.15, "band_gap_eV": 5.04, "gap_is_direct": true, "least_direct_gap_eV": 5.04, "density_g_per_cm3": 4.74, "volume_Å3_per_atom": 14.21, "magnetic_order": "none", "formation_energy_with_spin_orbit_eV_per_atom": -2.146, "band_gap_with_spin_orbit_eV": 4.6, "least_direct_gap_with_spin_orbit_eV": 4.6, "dimensions_of_bonding": 3, "is_polar": false, "nearest_neighbours_Å": {"P–O": 1.49, "Pb–O": 2.43}, "neighbours": {"Pb1 and Pb2": "7 O at 2.43 to 2.84 Å [more O from 3.03 Å]", "P1, P2, P3 and P4": "4 O at 1.49 to 1.61 Å", "O1, O7, O8 and O12": "2 P at 1.59 to 1.61 Å (135 to 139° apart)", "O2 and O5": "1 P at 1.49 to 1.50 Å and 1 Pb at 2.48 Å (P–O–Pb 133 to 138°)", "O3, O4, O9 and O11": "1 P at 1.49 to 1.50 Å and 2 Pb at 2.49 to 2.75 Å", "O6 and O10": "1 P at 1.49 to 1.50 Å and 2 Pb (1 at 2.43 to 2.52 and 1 at 2.78 to 2.84 Å)"}, "shortest_distances_of_other_pairs_Å": {"Pb–Pb": 3.86}, "lowest_mixture_of_other_formulas": [{"formula": "Pb2P6O17", "space_group": "P2_1", "share_of_atoms": 0.556, "formation_energy_eV_per_atom": -2.172, "structure_is_by_analogy": true}, {"formula": "Pb3P4O13", "space_group": "P-1", "share_of_atoms": 0.444, "formation_energy_eV_per_atom": -2.163, "structure_is_from": "the Materials Project"}], "energy_above_that_mixture_meV_per_atom": -20}, "measured": ["Measured at an unlisted temperature: a = 7.290 Å, b = 7.950 Å, c = 17.280 Å and β = 90.50° (Jost, Acta Crystallographica 17, 1539, 1964; COD 2310615). The relaxed volume is 2.2% larger. In the measured cell, the relaxed fractional coordinates put every atom within 0.26 Å of its measured place.", "Measured on Pb(PO3)2 (amorphous): density 5 g/cm³ (melt-quenched glass).", "Measured: volume 13.91 Å³/atom (diffraction)."], "structure": {"cell": {"a": 7.318, "b": 8.03, "c": 17.418, "beta": 91.26}, "sites": [["Pb", "4e", 0.019, 0.1456, 0.3242], ["Pb", "4e", 0.4748, 0.6208, 0.1033], ["P", "4e", 0.1376, 0.197, 0.5409], ["P", "4e", 0.2356, 0.0169, 0.1417], ["P", "4e", 0.2506, 0.7157, 0.9106], ["P", "4e", 0.3708, 0.5151, 0.3079], ["O", "4e", 0.0729, 0.7493, 0.9592], ["O", "4e", 0.0766, 0.0564, 0.1903], ["O", "4e", 0.1709, 0.058, 0.5971], ["O", "4e", 0.1891, 0.1712, 0.4596], ["O", "4e", 0.2142, 0.6035, 0.8434], ["O", "4e", 0.2502, 0.6573, 0.612], ["O", "4e", 0.2398, 0.1369, 0.0686], ["O", "4e", 0.2916, 0.5988, 0.3833], ["O", "4e", 0.2969, 0.5945, 0.2364], ["O", "4e", 0.3486, 0.168, 0.8181], ["O", "4e", 0.4023, 0.6643, 0.9646], ["O", "4e", 0.4176, 0.0687, 0.1879]], "relaxed_in": "r²SCAN", "before_relaxation": {"source": "a measured one from the Crystallography Open Database", "space_group": "P2_1/c", "cell": {"a": 7.29, "b": 7.95, "c": 17.28, "beta": 90.5}, "sites": [["Pb", "4e", 0.0207, 0.1471, 0.3241], ["Pb", "4e", 0.4733, 0.6194, 0.1033], ["P", "4e", 0.143, 0.206, 0.541], ["P", "4e", 0.24, 0.018, 0.145], ["P", "4e", 0.252, 0.719, 0.91], ["P", "4e", 0.367, 0.517, 0.307], ["O", "4e", 0.077, 0.732, 0.958], ["O", "4e", 0.085, 0.081, 0.19], ["O", "4e", 0.159, 0.062, 0.595], ["O", "4e", 0.201, 0.165, 0.46], ["O", "4e", 0.223, 0.601, 0.847], ["O", "4e", 0.242, 0.646, 0.608], ["O", "4e", 0.25, 0.145, 0.072], ["O", "4e", 0.288, 0.6, 0.379], ["O", "4e", 0.3, 0.604, 0.233], ["O", "4e", 0.338, 0.163, 0.817], ["O", "4e", 0.41, 0.657, 0.959], ["O", "4e", 0.419, 0.038, 0.192]]}}, "notes_on_the_results": {"notes": ["DFT reaches this structure both by itself and after a learned potential has taken the relaxation's first steps. No distortion of lower symmetry was looked for, except any that an order of spins or orbitals brings, so the crystal may be unstable against one.", "Through its 7 O, Pb1 shares a face with 1 Pb, an edge with 1 Pb, and corners with 7 P. Through its 7 O, Pb2 shares a face with 1 Pb, edges with 2 Pb, and corners with 7 P. Through their 4 O, P1 and P4 each share corners with 4 Pb and 2 P (P–O–P 135 to 139°). Through their 4 O, P2 and P3 each share corners with 3 Pb and 2 P (P–O–P 135 to 139°).", "The relaxed crystal is itself among the listed phases, one from the Materials Project, and the Materials Project or the COD lists a sample in its space group.", "No moments survive from a start with parallel spins.", "The band gap is direct, at a point near k = (0, 0.43, 0). The valence bands are as high at the zone-boundary point k = (0, 0.5, 0.5), to within 0.01 eV. Here k is in the reciprocal axes of the conventional cell.", "Its band edges weren't searched for again with spin–orbit coupling, so its gap with that may be too wide."]}, "run_times": {"relaxation_and_ground_state": ["The learned potential PET-MAD, first guess at the structure, which DFT may not use (72 atoms): 16 s on 4 vCPUs (Intel Xeon).", "r²SCAN single point, 4 runs (72 atoms): from 9 s (9 k-points) to 25 s (40 k-points) on 16 vCPUs (AMD EPYC), summing to 78 s.", "r²SCAN relaxation, 2 runs (72 atoms): 20 s (8 k-points, 8 steps) and 24 s (12 k-points, 6 steps) on 16 vCPUs (AMD EPYC).", "r²SCAN single point with band energies, 3 runs (72 atoms, 12 k-points): from 17 s (bands at 12 k-points) to 51 s (bands at 39 k-points) on 16 vCPUs (AMD EPYC), summing to 1.8 min.", "r²SCAN+SOC single point with band energies (72 atoms, 9 k-points, bands at 13 k-points): 70 s on 16 vCPUs (AMD EPYC).", "Together these used 81 vCPU-minutes."]}}